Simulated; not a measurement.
{"material": "amorphous La₆₁Si₂₀Hf₁₄Ta₅ oxide", "nominal_atomic_percent": {"Hf": 5.15, "La": 22.43, "O": 63.24, "Si": 7.35, "Ta": 1.84}, "how_its_cells_were_made": "The learned potential PET-MAD-S 1.6 cooled 6 melts of about 99 atoms (starting temperature 3600 to 3900 K) at 78 to 86 K/ps, with its pressure corrected to DFT's, to 45% of their starting temperature, and then to 300 K in a few ps. VASP, in r²SCAN+rVV10 without spin, then relaxed each glass's atoms and volume at 0 K. Springs kept the hot anions from pairing. So fast a quench leaves more disorder than a real glass has, and the composition may really crystallise or unmix.", "cell": "Number 4 of 6. One cell's values scatter about the glass's.", "atoms_in_the_cell": {"Hf": 5, "La": 23, "O": 63, "Si": 8, "Ta": 1}, "structure": {"method": "A learned potential's quench, last relaxed in r²SCAN+rVV10 by our DFT code.", "cubic_cell_side_angstrom": 11.353, "positions_angstrom": {"Hf": [[2.05, 8.82, 5.83], [1.76, 5.83, 4.62], [2.36, 4.37, 1.77], [7.64, 10.11, 3.7], [8.36, 7.63, 5.79]], "La": [[1.9, 1.67, 4.91], [5.13, 2.17, 3.36], [4.66, 6.93, 7.09], [1.62, 1.04, 1.02], [11.08, 7.87, 8.03], [11.07, 10.04, 3.56], [4.94, 7.16, 3.31], [2.02, 4.15, 9.78], [9.6, 11.28, 6.53], [3.47, 11.02, 9.11], [8.59, 7.71, 1.53], [10.09, 1.59, 10.1], [7.44, 3.94, 0.92], [7.19, 5.28, 8.84], [7.66, 9.2, 8.88], [1.15, 7.39, 1.66], [5.11, 10.71, 5.78], [10.71, 4.19, 6.95], [3.02, 7.52, 10.1], [3.95, 3.62, 6.84], [5.42, 10.28, 1.04], [6.79, 1.43, 8.75], [10.62, 3.34, 3.03]], "O": [[5.7, 4.78, 7.3], [7.11, 9.47, 5.54], [1.62, 3.1, 7.53], [7.05, 3.58, 4.95], [9.1, 8.44, 3.88], [1.36, 7.89, 3.98], [6.92, 8.7, 11.17], [9.31, 2.04, 1.36], [5.99, 11.26, 3.73], [9.53, 2.74, 5.35], [3.56, 0.38, 2.33], [2.14, 0.57, 7.22], [3.0, 6.0, 2.86], [6.7, 8.63, 2.57], [4.03, 2.52, 9.05], [5.97, 4.66, 2.89], [0.71, 5.23, 2.79], [3.57, 5.47, 5.42], [10.57, 8.95, 1.28], [3.96, 9.17, 2.6], [11.17, 11.16, 11.28], [9.86, 9.16, 10.01], [3.89, 9.64, 10.75], [1.47, 1.42, 9.68], [4.25, 1.65, 5.43], [0.28, 9.82, 5.95], [0.49, 1.16, 3.21], [7.07, 7.34, 7.34], [8.27, 3.46, 7.48], [8.79, 4.08, 10.41], [2.9, 3.02, 3.18], [0.48, 6.1, 9.38], [9.79, 6.35, 6.4], [8.57, 4.76, 3.03], [1.59, 10.08, 2.05], [1.37, 6.95, 6.34], [4.84, 0.93, 10.86], [7.88, 0.97, 10.88], [0.79, 4.07, 5.11], [8.61, 0.12, 8.58], [6.74, 1.77, 1.72], [3.57, 3.18, 0.31], [0.99, 8.72, 10.73], [11.0, 1.47, 7.74], [2.76, 8.91, 7.81], [8.07, 10.83, 1.71], [2.56, 10.55, 4.51], [7.11, 6.17, 0.14], [5.67, 10.82, 8.17], [7.34, 1.34, 6.31], [5.56, 7.17, 9.55], [7.06, 6.32, 4.65], [10.31, 6.08, 0.67], [2.21, 5.77, 0.24], [4.75, 7.31, 0.73], [4.08, 8.45, 5.37], [6.01, 3.36, 10.44], [0.83, 3.2, 1.02], [9.22, 6.52, 9.23], [11.04, 3.73, 9.47], [3.28, 5.65, 8.59], [9.23, 8.97, 7.13], [9.23, 11.2, 4.26]], "Si": [[7.21, 4.87, 3.93], [10.98, 9.54, 11.12], [2.93, 10.33, 2.93], [4.62, 2.52, 10.59], [6.01, 7.32, 11.11], [8.04, 2.76, 6.0], [8.06, 0.98, 1.15], [1.23, 1.59, 8.07]], "Ta": [[10.26, 5.39, 10.29]]}}, "density": {"method": "The volume that VASP's r²SCAN+rVV10 gave after the learned potential's quench.", "known_error": "It was 4% from the measured density (root mean square) in 45 oxide glasses and dense films.", "g_per_cm3": 6.24}, "thermal_conductivity": {"method": "Calculated by the harmonic theory of Allen and Feldman, in r²SCAN+rVV10 without spin, by our plane-wave PAW DFT code. That relaxed the cell's atoms again at its volume, to 0.003 eV/Å, and found its force constants by perturbation theory, at 500 eV and Γ. They were interpolated to 4×4×4 wavevectors, with the long-ranged forces of the Born charges. A mode's diffusivity sums its couplings to the others by the heat flux, and we gave that sum's delta function a Gaussian's standard deviation of 0.96 meV, which is four spacings of the lower half of the modes. The modes have Bose–Einstein statistics, and the structure is frozen at every temperature. Anharmonicity, the long free paths of sound waves, any electrons' heat and a film's interfaces are left out.", "known_error": "It usually reads low, and it failed its check on films. For about 55 bulk oxide glasses at room temperature, it gave a median 0.8 of the measured value, and 0.65 to 1.1 for eight in ten. About a quarter of those were measured as diffusivities, which we multiplied by our own heat capacities. For 19 oxide and nitride films the median was 0.8 too, but that range was 0.5 to 1.6, and it predicted the changes between one laboratory's films no better than assuming none. In–Zn and In–Ga–Zn oxides read 0.45 to 0.75, and no oxide of Hf or Zr could be checked. Other temperatures are nearly unchecked, and the cold values can be much lower still, as Si₃N₄'s was at 100 K.", "cautions": ["Some of these results are doubtful; see the notes after them."], "at_300_k_w_per_m_k": 0.683, "along_x_y_and_z_at_300_k_w_per_m_k": [0.685, 0.661, 0.703], "by_temperature_w_per_m_k": {"100 K": 0.384, "150 K": 0.506, "200 K": 0.589, "250 K": 0.645, "300 K": 0.683, "400 K": 0.729, "500 K": 0.755, "600 K": 0.77}, "notes_on_the_results": {"cautions": ["In this cell, some interpolated modes away from Γ are imaginary, and are left out."]}}, "dielectric_response": {"method": "Perturbation theory in r²SCAN+rVV10 by our DFT code, on a shifted 2×2×2 mesh, with the ions' part from the harmonic modes at Γ. One soft mode can dominate that part in a cell.", "known_error": "These weren't themselves checked against measurements. In 356 oxide cells both constants were a median 2% above those of a method in VASP, whose static constant erred by about 25% against measured oxides. That one was 1.6 to 1.8 times too high for five of nine films with much La or Zr, and only 0.4 to 0.6 of the four highest measured constants, those of Nb₂O₅, SrTa₂O₆, LaLuO₃ and a bismuth borate.", "electronic_dielectric_constant": 3.94, "static_dielectric_constant": 22.6, "mean_born_charges_e": {"Hf": 4.71, "La": 4.14, "O": -2.36, "Si": 3.2, "Ta": 4.63}}, "run_times": ["r²SCAN+rVV10 relaxation, perturbation theory with a field and Allen–Feldman sums in our DFT code (100 atoms): 706 s on 16 vCPUs (AMD EPYC)."]}